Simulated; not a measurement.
{"formula": "Ba2MgAu3Al4", "space_group": "P-4m2", "property": "electric field gradients and quadrupole couplings", "method": {"name": "r²SCAN", "program": "dft", "known_error": "These runs use's own PAW data, which differ from the ground state's."}, "notes": ["The gradients are for atoms at rest. Vzz is the tensor's principal value of largest size. A coupling is the size of eQVzz/h, for the isotope's tabulated quadrupole moment Q (Stone, IAEA, INDC(NDS)-0833, 2021). A site's number counts its element's sites in the structure's order.", "Spin–orbit coupling is left out, which can move the gradients at and beside Au. In our tests it moved some heavy elements' by next to nothing, and Bi's in Bi₂Se₃ by over half.", "At Ba, Mg, Al1, Al2 and Al3, a coarser mesh of k-points may change the gradient by up to a quarter, or by 0.04 × 10²¹ V/m² where it is small."], "caution": "Some of these results are doubtful; see the notes after them.", "structure": {"cell": {"a": 4.604, "c": 11.037}, "sites": [["Ba", "2g", 0, 0.5, 0.2547], ["Mg", "1a", 0, 0, 0], ["Au", "1b", 0.5, 0.5, 0], ["Au", "2g", 0, 0.5, 0.6186], ["Al", "1c", 0.5, 0.5, 0.5], ["Al", "1d", 0, 0, 0.5], ["Al", "2g", 0, 0.5, 0.8603]], "relaxed_in": "r²SCAN", "starting_structure": "a calculated one from the Alexandria database"}, "values": {"sites": {"Ba": {"Vzz_1e21_V_per_m2": 5.01, "asymmetry": 0.02, "isotope": "137Ba", "quadrupole_coupling_size_MHz": 28.6, "highest_NQR_line_MHz": 14.3}, "Mg": {"Vzz_1e21_V_per_m2": -0.77, "asymmetry": 0.0, "isotope": "25Mg", "quadrupole_coupling_size_MHz": 3.68, "highest_NQR_line_MHz": 1.1}, "Au1": {"Vzz_1e21_V_per_m2": 2.51, "asymmetry": 0.0, "Vzz_axis": "along c", "isotope": "197Au", "quadrupole_coupling_size_MHz": 33.2, "highest_NQR_line_MHz": 16.6}, "Au2": {"Vzz_1e21_V_per_m2": -1.42, "asymmetry": 0.25, "Vzz_axis": "at right angles to c", "isotope": "197Au", "quadrupole_coupling_size_MHz": 18.7, "highest_NQR_line_MHz": 9.46}, "Al1": {"Vzz_1e21_V_per_m2": 0.07, "asymmetry": 0.0, "isotope": "27Al", "quadrupole_coupling_size_MHz": 0.247, "highest_NQR_line_MHz": 0.074}, "Al2": {"Vzz_1e21_V_per_m2": -0.04}, "Al3": {"Vzz_1e21_V_per_m2": -0.68, "asymmetry": 1.0, "isotope": "27Al", "quadrupole_coupling_size_MHz": 2.39, "highest_NQR_line_MHz": 0.634}}}, "ground_state": {"method": "r²SCAN", "program": "dft", "energy_above_hull_meV_per_atom": 88, "magnetic_order": "none"}, "notes_on_the_results": {"notes": ["At Au1, a coarser mesh of k-points changes the gradient by 6%.", "By Löwdin's projections in the DFT code, Au1's d orbitals hold 9.64 electrons, and dxy + dx²−y² − (dxz + dyz)/2 − dz² is +0.02, with z along the axis of Vzz; Au2's d orbitals hold 9.56 electrons, and dxy + dx²−y² − (dxz + dyz)/2 − dz² is +0.01, with z along the axis of Vzz. These counts move charge from anions to cations, so they compare only between sites with like neighbours, and to about 0.03 electron. A positive imbalance makes Vzz more positive, but uneven p orbitals, which aren't counted, often outweigh it.", "The gradient at Au1 and Au2 is less sure than the known error says. Those of linear gold(I) were 11 to 38% too small, and those of square-planar gold(III) up to 1.9 mm/s off, most of all where the measured one is near zero.", "At Al2 the asymmetry comes out as 0.00, and 27Al's coupling and highest NQR line as 0.137 and 0.041 MHz. Only Vzz is given as a value, and it shows only that the gradient is near zero, since in a metal so small a one may be mostly the k-mesh's noise.", "Where the asymmetry is near 1, Vzz's sign and axis say little."]}, "run_times": {"this_property": ["r²SCAN single point with electric field gradients (10 atoms, 1,620 k-points): 63 s on 4 vCPUs (Intel Xeon).", "r²SCAN single point with electric field gradients on a coarser k-mesh as a check (10 atoms, 784 k-points): 74 s on 4 vCPUs (Intel Xeon).", "r²SCAN single point (10 atoms, 384 k-points): 28 s on 4 vCPUs (AMD EPYC).", "Together these used 11 vCPU-minutes."]}}